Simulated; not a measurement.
{"formula": "KPd2Te3", "space_group": "R-3m", "property": "Bader charges", "method": {"name": "r²SCAN+rVV10, with Bader's analysis of the density", "program": "our DFT code", "known_error": "In our tests on over 100 crystals, our DFT code's and VASP's mean charges of an element differed by 0.01 e in the median, and by about 0.3 e at most, in perchlorates, where our DFT code's match a calculation with all the electrons."}, "notes": ["Sites are numbered by element in the order of the structure's list, and are given only where an element's atoms differ by 0.05 e or more.", "A Bader charge is not an oxidation state: in a salt it's usually smaller, and in an alloy it also counts how the atoms share the space.", "Our own script averages the atoms' charges, and gives any maximum of the density on a bond between two like atoms of a non-metal or metalloid to those atoms.", "The values leave out spin–orbit coupling.", "The remaining notes are on the crystal's structure and ground state.", "The ground state's two gaps alone don't show whether spin–orbit coupling has inverted the bands.", "Without spin–orbit coupling, a narrow gap in r²SCAN+rVV10 of a compound of Sb, Te, Hg or Tl can be too wide as well as too narrow.", "With spin–orbit coupling a gap in r²SCAN+rVV10 is usually too narrow, unless the bands are inverted, so it needn't be nearer the real one than the gap without."], "structure": {"cell": {"a": 7.902, "c": 19.434}, "sites": [["K", "6c", 0, 0, 0.2093], ["Pd", "3a", 0, 0, 0], ["Pd", "9e", 0.5, 0, 0], ["Te", "18h", 0.1623, 0.8377, 0.5977]], "relaxed_in": "r²SCAN+rVV10", "starting_structure": "a calculated one from the Alexandria database"}, "values": {"mean_charges_e": {"K": 0.81, "Pd": -0.21, "Te": -0.13}, "charges_of_unlike_sites_e": {"Pd1": -0.15, "Pd2": -0.23}, "mean_basin_volumes_Å3": {"K": 22.4, "Pd": 21.3, "Te": 36.7}}, "ground_state": {"method": "r²SCAN+rVV10", "program": "our DFT code", "energy_above_hull_meV_per_atom": 6, "magnetic_order": "none"}, "run_times": {"this_property": ["Our DFT code, r²SCAN+rVV10 single point with Bader charges (12 atoms, 5×5×5 k-mesh): 48 s on 4 vCPUs (Intel Xeon)."]}}